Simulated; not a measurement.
{"formula": "LuCo3", "space_group": "R-3m", "property": "relaxed structure and ground state", "method": {"name": "LAK", "program": "VASP 6.6.1", "in_general": "The crystal is relaxed with density functional theory in VASP, a plane-wave PAW code, using LAK, a meta-GGA functional, with spin. DFT starts from a learned potential's guess (PET-MAD or PET-OMat) where that lies near the starting structure, and from the starting structure too where the guess goes far. A few collinear magnetic orders are tried wherever a moment survives, and the relaxation keeps the starting symmetry unless such an order lowers it. All this is at 0 K, for perfectly ordered crystals, without zero-point energy, spin–orbit coupling, a Hubbard U or long-range dispersion forces. VASP gives the energies, forces and stresses, and our own optimiser moves the atoms and the cell, with the stress corrected for the finite cutoff."}, "structure": {"cell": {"a": 5.13, "c": 24.033}, "sites": [["Lu", "3a", 0, 0, 0], ["Lu", "6c", 0, 0, 0.1432], ["Co", "3b", 0, 0, 0.5], ["Co", "6c", 0, 0, 0.3305], ["Co", "18h", 0.1689, 0.8311, 0.2517]], "relaxed_in": "LAK", "starting_structure": "a calculated one from the Materials Project", "before_relaxation": {"space_group": "R-3m", "cell": {"a": 4.92, "c": 24.166}, "sites": [["Lu", "3a", 0, 0, 0], ["Lu", "6c", 0, 0, 0.1397], ["Co", "3b", 0, 0, 0.5], ["Co", "6c", 0, 0, 0.3346], ["Co", "18h", 0.1652, 0.8348, 0.2514]]}}, "values": {"volume_Å3_per_atom": 15.21, "density_g_per_cm3": 9.6, "formation_energy_eV_per_atom": -0.102, "band_gap_eV": 0.0, "magnetic_order": "ferromagnetic", "net_spin_moment_μB_per_formula_unit": 4.74, "largest_atomic_spin_moment_μB": 2.13}, "notes_on_the_results": {"notes": ["Relaxed LuCo₃: space group R-3m, 12 atoms in the primitive cell, 15.21 Å³ per atom, 9.60 g/cm³", "Neighbours: Lu1 has 18 Co (6 at 2.96 and 12 at 3.23 Å) and 2 Lu at 3.44 Å. Lu2 has 12 Co (6 at 2.96 and 6 at 3.01 Å) and 4 Lu (3 at 3.17 and 1 at 3.44 Å). Co1 has 6 Co at 2.51 Å and 6 Lu at 3.01 Å [icosahedron]. Co2 has 9 Co (3 at 2.42, 3 at 2.50 and 3 at 2.96 Å) and 3 Lu at 2.96 Å. Co3 has 7 Co at 2.42 to 2.60 Å and 5 Lu (2 at 2.96, 1 at 3.01 and 2 at 3.23 Å) [icosahedron].", "Formation energy: −0.102 eV per atom, from hcp Lu (space group P6_3/mmc, ferromagnetic in LAK, unlike the real metal) and ferromagnetic fcc Co (space group Fm-3m; LAK puts this form 66 meV per atom lower than hcp Co).", "Magnetism: ferromagnetic, with a net moment of 4.74 μB per formula unit (μ₀M = 0.908 T). The moments within atomic spheres, whose radii are about 0.4 of each atom's shortest bond and so grow with it, are Lu1 −0.24, Lu2 −0.29, Co1 2.06, Co2 2.13, Co3 1.99 μB. The opposed moments on Lu are too small to count in the order's name, and over 0.5 μB they would make it ferrimagnetic.", "This is the lowest state found from 14 collinear starts. On the structure relaxed from parallel spins, rougher runs with fewer k-points give the states these energies in meV per Co, by the share of pairs that are opposed: parallel, 0; 1/3 of Co2–Co3 at 2.42 Å, none at 2.51 Å and none of Co1–Co3 at 2.51 Å, +95; none of Co2–Co3 at 2.42 Å, all at 2.51 Å and none of Co1–Co3 at 2.51 Å, +115; all of Co2–Co3 at 2.42 Å, none at 2.51 Å and none of Co1–Co3 at 2.51 Å, +171. With each relaxed and with the full k-points, the best other state lies 71 meV per Co higher. The list leaves out further states, from +166 up.", "Band gap (LAK): none, so it is a metal. The density of states at the Fermi level, averaged over about 0.1 eV, is 0.83 per eV per atom. Its spin polarisation is 45%, in favour of the minority spin."]}, "run_times": {"this_calculation": ["VASP, LAK single point, 2 runs (12 atoms, light settings): 9.3 min (32 k-points, spin-polarised) and 15 min (196 k-points) on 4 vCPUs (AMD EPYC).", "VASP, LAK single point, 15 runs (spin-polarised): from 7.0 min (12 atoms, 200 k-points, light settings) to 5.3 h (24 atoms, 98 k-points, light settings) on 16 vCPUs, summing to 16 h.", "VASP, LAK single point (24 atoms, 128 k-points, spin-polarised): 64 min on 32 vCPUs (Intel Xeon).", "The learned potential PET-OMat, finite-difference Hessian to precondition DFT's relaxation, 8 runs: from 10 s (12 atoms) to 14 s (24 atoms) on 4 vCPUs, summing to 95 s.", "VASP, LAK relaxation, 5 runs (12 atoms, spin-polarised): from 46 min (108 k-points, 6 steps) to 81 min (108 k-points, 8 steps) on 16 vCPUs, summing to 5.1 h.", "VASP, LAK relaxation, 2 runs (24 atoms, spin-polarised): 4.5 h (128 k-points, 7 steps) and 5.6 h (72 k-points, 10 steps) on 32 vCPUs.", "VASP, LAK relaxation, unfinished (24 atoms, 100 k-points, spin-polarised): 5.0 h on 32 vCPUs (AMD EPYC).", "VASP, LAK single point, unfinished (24 atoms, 128 k-points, spin-polarised): 6.0 h on 16 vCPUs (AMD EPYC).", "VASP, LAK single point with band energies (12 atoms, 256 k-points, bands at 90 k-points, spin-polarised): 45 min on 16 vCPUs (AMD EPYC).", "Together these used 962 vCPU-hours."]}}